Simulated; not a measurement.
{"material": "Co₂B on GaN(0001)", "family": "contacts to nitride semiconductors", "design": {"semiconductor": "GaN", "face": "(0001)", "contact": "Co2B"}, "name": "Co₂B on GaN(0001)", "semiconductor": "GaN", "semiconductor_face": "(0001)", "contact": "Co2B", "contact_structure": "relaxed from COD 1511063", "contact_space_group": "I4/mcm", "spin": "parallel moments", "terminating_element": null, "segregated_element": null, "method": "Periodic cells of alternating semiconductor and contact, each with two interfaces and its own orientation of the contact, which takes the strain. The learned potential PET-MAD chose each cell's endings and arrangement. Our DFT code then relaxed all but the semiconductor's middle in r²SCAN (PAW, 480 eV). A barrier joins r²SCAN's Fermi level to the bulk's HSE06 band edges through the electrostatic potential in that middle, with spin–orbit coupling in the valence edge. It is the named face's, and the interface energy is the mean of that face's and the opposite one's. The interface energy is against the bulk semiconductor and the strained contact, whose strain energy is the learned potential's, at the chemical potentials given, which are in the middle of any range that is left free, and against the pure element for any added atoms. That with no reservoir has each cell at the potentials that favour it least, of those that the two crystals allow. A relaxation has settled once its forces are under 0.12 eV/Å and the next step promises under 0.03 eV, or once they are under 0.35 eV/Å and two steps have gained under 0.03 eV.", "check_against_measurements": {"summary": "This method failed its comparison with measurements on such contacts. Against published electron barriers of 13 contacts on GaN and AlN, it was 1.16 eV off (root mean square), though studies of n-type and p-type layers differ by more than that among themselves. Within one study, the difference between two contacts was 1.00 eV off, which is worse than the 0.42 eV of predicting none. AlGaN₂, BN, most compounds and interface energies are unchecked. That comparison came before the search was made to favour stoichiometric faces, and a rerun of most of its cases was still worse than predicting none. The calculated gaps of GaN and AlN are 3.15 and 5.61 eV, against a measured 3.43 (Liu et al., MRS Proceedings) and 6.02 (Physical Review B 82, 075208, 2010). So these values are this method's, and aren't known to be a real contact's.", "properties": {}}, "notes": ["on this polar face the barrier is rough, as the potential's slope in the semiconductor's middle is followed in a straight line to the face", "every interface is clean and at 0 K; the search lets the outer 3 to 4 Å of each crystal mix, which for a reactive metal can take up most or all of the contact, as that may be only 11 Å thick", "the search is short and can miss the lowest arrangement, and the barriers have no image lowering or band bending", "the k-mesh is shifted to leave out the zone's centre, so states at a band's very edge aren't sampled; a negative barrier means that the Fermi level lies in the band, and its size is rough", "VASP supplied the band edges' small steps from the k-mesh to the true extrema, and the spin–orbit shift", "in choosing the cells, any more or less N than a stoichiometric face has was priced at whichever end of the semiconductor's range of chemical potentials favours it least", "the learned potential has no spin; in r²SCAN the moments were set parallel and no other order was tried, though the real crystal may be antiferromagnetic or nonmagnetic", "the search could add or remove outer atoms, so the element that meets the contact needn't be the one that usually ends this face"], "electron_barrier_eV": 1.09, "hole_barrier_eV": 2.06, "hse06_band_gap_eV": 3.15, "interface_energy_J_per_m2": 2.47, "interface_energy_with_no_reservoir_J_per_m2": 2.64, "values_are": "means over the cells", "cells_without_a_result": 0, "barrier_standard_error_eV": 0.29, "barrier_standard_error_is": "from these cells' scatter", "chemical_potentials_against_the_elements_eV": {"Ga": -0.65, "N": -0.65, "Co": -0.15, "B": -0.3}, "cells": [{"contact_face": "(110)", "contact_strains_percent": [5.0, -0.9], "area_angstrom2": 61.6, "formula": "B40Co68Ga63N63", "electron_barrier_eV": 1.38, "hole_barrier_eV": 1.77, "interface_energy_J_per_m2": 2.28, "rough_electron_barrier_at_the_opposite_face_eV": -0.32, "k_mesh": [4, 4, 1], "largest_force_eV_per_angstrom": 0.074, "relaxation_settled": true, "thickest_mixed_layer_angstrom": 0.0, "contact_atoms": 108, "contact_atoms_over_3.6_angstrom_from_the_semiconductors": 72, "structure_from_the_learned_potential": {"lattice_angstrom": [[-1.594, 8.284, 0.0], [-6.377, -5.523, 0.0], [-1.722, -3.103, 38.744]], "species": ["Co", "Co", "Co", "Co", "Co", "Co", "Co", "Co", "Co", "Co", "Co", "Co", "B", "B", "Co", "Co", "Co", "Co", "B", "B", "B", "B", "B", "B", "N", "N", "N", "N", "N", "N", "N", "Ga", "Ga", "Ga", "Ga", "Ga", "Ga", "Ga", "N", "N", "N", "N", "N", "N", "N", "Ga", "Ga", "Ga", "Ga", "Ga", "Ga", "Ga", "N", "N", "N", "N", "N", "N", "N", "Ga", "Ga", "Ga", "Ga", "Ga", "Ga", "Ga", "N", "N", "N", "N", "N", "N", "N", "Ga", "Ga", "Ga", "Ga", "Ga", "Ga", "Ga", "N", "N", "N", "N", "N", "N", "N", "Ga", "Ga", "Ga", "Ga", "Ga", "Ga", "Ga", "N", "N", "N", "N", "N", "N", "N", "Ga", "Ga", "Ga", "Ga", "Ga", "Ga", "Ga", "N", "N", "N", "N", "N", "N", "N", "Ga", "Ga", "Ga", "Ga", "Ga", "Ga", "Ga", "N", "N", "N", "N", "N", "N", "N", "Ga", "Ga", "Ga", "Ga", "Ga", "Ga", "Ga", "N", "N", "N", "N", "N", "N", "N", "Ga", "Ga", "Ga", "Ga", "Ga", "Ga", "Ga", "Co", "Co", "Co", "Co", "B", "Co", "B", "B", "B", "B", "Co", "B", "Co", "Co", "B", "B", "Co", "Co", "Co", "Co", "Co", "Co", "Co", "Co", "Co", "Co", "Co", "Co", "B", "B", "B", "B", "B", "B", "B", "B", "Co", "Co", "Co", "Co", "Co", "Co", "Co", "Co", "Co", "Co", "Co", "Co", "Co", "Co", "Co", "Co", "B", "B", "B", "B", "B", "B", "B", "B", "Co", "Co", "Co", "Co", "Co", "Co", "Co", "Co", "Co", "Co", "Co", "Co", "Co", "Co", "Co", "Co", "B", "B", "B", "B", "B", "B", "B", "B"], "cartesian_positions_angstrom": [[-2.444, 1.386, -15.138], [-5.612, -1.382, -15.152], [-3.295, 5.572, -15.028], [-6.369, 2.768, -14.917], [-0.887, -0.449, -14.027], [-3.212, -0.747, -13.981], [-4.016, 3.244, -13.912], [-1.418, 3.442, -14.037], [-7.458, 0.28, -13.845], [-3.848, -2.98, -13.875], [-6.18, -3.803, -13.485], [-4.822, 0.916, -13.427], [-2.694, 4.638, -13.359], [-5.85, 3.629, -13.115], [-2.221, 1.332, -12.936], [-5.705, -1.405, -12.962], [-6.929, 2.17, -12.581], [-3.391, 6.093, -12.576], [-0.608, 0.393, -12.192], [-1.035, 2.789, -12.21], [-4.908, 2.482, -12.151], [-3.518, 0.032, -12.158], [-4.846, -2.962, -12.151], [-6.241, 0.342, -12.119], [-0.102, 0.047, -10.788], [-1.476, 2.8, -10.78], [-3.2, 5.575, -10.722], [-4.694, 2.725, -10.691], [-3.27, -0.039, -10.704], [-4.744, -2.851, -10.69], [-6.351, 0.002, -10.668], [-1.626, 4.657, -10.117], [-4.696, 4.58, -10.073], [-3.109, 1.834, -10.082], [-6.357, 1.866, -10.054], [-1.641, -0.942, -10.027], [-4.81, -0.985, -10.003], [-6.344, -3.689, -9.967], [-1.597, 4.604, -8.154], [-3.158, 1.841, -8.145], [-6.392, 1.86, -8.133], [-4.773, 4.594, -8.126], [-1.6, -0.906, -8.104], [-4.786, -0.937, -8.09], [-6.37, -3.683, -8.072], [-4.769, 2.76, -7.468], [-3.184, 5.52, -7.461], [-6.39, 0.001, -7.463], [-1.593, 2.782, -7.445], [-3.191, 0.009, -7.443], [-4.758, -2.773, -7.424], [-0.007, -0.003, -7.426], [-4.777, -2.764, -5.502], [-6.378, 0.003, -5.527], [-3.189, 0.004, -5.514], [-4.779, 2.757, -5.531], [0.0, -0.002, -5.504], [-1.594, 2.766, -5.516], [-3.186, 5.523, -5.523], [-6.376, -3.68, -4.854], [-1.593, 4.608, -4.857], [-4.784, -0.917, -4.859], [-6.372, 1.84, -4.859], [-1.597, -0.923, -4.856], [-3.187, 1.844, -4.857], [-4.775, 4.598, -4.858], [-6.377, -3.682, -2.917], [-1.594, 4.602, -2.917], [-4.783, -0.92, -2.917], [-6.377, 1.841, -2.917], [-1.594, -0.92, -2.917], [-3.188, 1.841, -2.917], [-4.783, 4.602, -2.917], [-4.783, -2.761, -2.277], [-6.377, 0.0, -2.277], [-3.188, 0.0, -2.277], [-4.783, 2.761, -2.277], [0.0, 0.0, -2.277], [-1.594, 2.761, -2.277], [-3.188, 5.522, -2.277], [-4.783, -2.761, -0.32], [-6.377, 0.0, -0.32], [-3.188, 0.0, -0.32], [-4.783, 2.761, -0.32], [0.0, 0.0, -0.32], [-1.594, 2.761, -0.32], [-3.188, 5.522, -0.32], [-6.377, -3.682, 0.32], [-1.594, 4.602, 0.32], [-4.783, -0.92, 0.32], [-6.377, 1.841, 0.32], [-1.594, -0.92, 0.32], [-3.188, 1.841, 0.32], [-4.783, 4.602, 0.32], [-6.377, -3.682, 2.277], [-1.594, 4.602, 2.277], [-4.783, -0.92, 2.277], [-6.377, 1.841, 2.277], [-1.594, -0.92, 2.277], [-3.188, 1.841, 2.277], [-4.783, 4.602, 2.277], [-4.783, -2.761, 2.917], [-6.377, 0.0, 2.917], [-3.188, 0.0, 2.917], [-4.783, 2.761, 2.917], [0.0, 0.0, 2.917], [-1.594, 2.761, 2.917], [-3.188, 5.522, 2.917], [-4.775, -2.768, 4.876], [-6.383, -0.002, 4.876], [-3.188, 0.003, 4.875], [-4.781, 2.765, 4.875], [-0.0, -0.003, 4.877], [-1.601, 2.767, 4.876], [-3.197, 5.517, 4.874], [-6.38, -3.675, 5.488], [-1.605, 4.608, 5.51], [-4.784, -0.924, 5.492], [-6.368, 1.841, 5.498], [-1.597, -0.93, 5.494], [-3.193, 1.845, 5.506], [-4.779, 4.596, 5.523], [-6.388, -3.666, 7.438], [-1.597, -0.94, 7.454], [-3.201, 1.848, 7.474], [-4.782, -0.932, 7.444], [-6.36, 1.844, 7.462], [-4.77, 4.585, 7.511], [-1.616, 4.619, 7.482], [-6.378, -5.514, 8.027], [-3.188, -0.005, 8.05], [-4.786, -2.768, 8.082], [-1.604, 2.771, 8.085], [-6.372, -0.006, 8.067], [-4.786, 2.748, 8.144], [-3.199, 5.533, 8.148], [-6.366, -5.491, 9.946], [-3.166, -0.01, 9.987], [-4.781, -2.771, 10.022], [-1.621, 2.786, 10.038], [-6.36, -0.013, 10.017], [-4.804, 2.738, 10.218], [-3.194, 5.535, 10.228], [-6.386, -3.654, 10.661], [-4.726, -0.919, 10.679], [-1.546, -0.799, 10.716], [-3.138, 1.778, 10.718], [-1.536, 4.595, 10.725], [-6.488, 1.795, 10.714], [-4.862, 4.603, 10.819], [-4.825, 2.388, 12.474], [-3.434, 5.808, 12.473], [-6.059, -0.965, 12.707], [-0.864, 0.869, 12.71], [-4.248, -1.91, 12.944], [-3.742, 0.065, 13.03], [-6.815, 3.337, 13.005], [-1.714, 4.916, 12.999], [-2.829, 1.911, 13.004], [-5.784, -3.132, 13.049], [-7.508, 1.422, 12.99], [-3.325, 3.772, 13.101], [-5.338, 4.566, 13.44], [-1.349, 3.069, 13.587], [-1.395, -0.831, 13.638], [-5.479, 0.741, 13.603], [-5.315, -1.957, 14.752], [-2.944, -1.576, 14.634], [-6.067, 2.278, 14.725], [-3.74, 2.634, 14.717], [-2.904, 4.955, 14.729], [-6.945, -0.142, 14.807], [-2.13, 0.794, 14.74], [-6.114, -4.234, 14.802], [-2.184, 7.26, 15.579], [-5.314, 4.493, 15.847], [-1.327, 3.112, 15.887], [-4.573, 0.36, 15.571], [-3.745, 5.894, 16.382], [-6.94, 3.072, 16.409], [-2.962, 1.741, 16.394], [-6.109, -1.051, 16.42], [-2.58, -0.358, 16.353], [-5.732, -3.091, 16.434], [-3.337, 3.766, 16.391], [-6.572, 1.132, 16.372], [-4.128, -1.678, 16.881], [-0.973, 0.999, 16.916], [-4.927, 2.398, 16.922], [-1.778, 5.228, 16.899], [-4.145, 4.718, 18.055], [-7.378, 1.953, 18.069], [-3.376, 0.572, 18.036], [-6.543, -2.172, 18.102], [-1.739, -1.249, 18.038], [-4.919, -4.03, 18.074], [-2.525, 2.875, 18.093], [-5.717, 0.149, 18.019], [-1.738, 5.186, 19.201], [-4.94, 2.416, 19.211], [-0.967, 1.038, 19.209], [-4.161, -1.72, 19.192], [-3.34, 3.81, 19.757], [-6.537, 1.031, 19.757], [-2.56, -0.355, 19.732], [-5.729, -3.103, 19.745], [-3.729, 5.864, 19.735], [-6.934, 3.081, 19.751], [-2.956, 1.723, 19.754], [-6.144, -0.958, 19.752], [-5.327, 4.497, 20.278], [-2.163, 7.249, 20.311], [-4.541, 0.348, 20.304], [-1.345, 3.117, 20.314], [-3.768, 2.657, 21.45], [-6.946, -0.105, 21.494], [-2.96, -1.533, 21.407], [-6.16, -4.237, 21.406], [-2.897, 4.944, 21.451], [-6.121, 2.206, 21.45], [-2.153, 0.796, 21.431], [-5.336, -1.929, 21.423], [-1.345, 3.148, 22.619], [-4.49, 0.377, 22.597], [-2.083, 7.231, 22.614], [-5.33, 4.52, 22.546], [-2.929, 1.783, 23.085], [-6.151, -1.059, 23.182], [-3.66, 5.872, 23.128], [-6.938, 3.231, 23.068], [-3.306, 3.799, 23.141], [-6.499, 1.022, 23.138], [-2.426, -0.524, 23.055], [-5.804, -3.028, 23.12]]}, "structure_relaxed_in_r2scan": {"lattice_angstrom": [[-1.594, 8.284, 0.0], [-6.377, -5.523, 0.0], [-1.813, -3.115, 39.039]], "species": ["Co", "Co", "Co", "Co", "Co", "Co", "Co", "Co", "Co", "Co", "Co", "Co", "B", "B", "Co", "Co", "Co", "Co", "B", "B", "B", "B", "B", "B", "N", "N", "N", "N", "N", "N", "N", "Ga", "Ga", "Ga", "Ga", "Ga", "Ga", "Ga", "N", "N", "N", "N", "N", "N", "N", "Ga", "Ga", "Ga", "Ga", "Ga", "Ga", "Ga", "N", "N", "N", "N", "N", "N", "N", "Ga", "Ga", "Ga", "Ga", "Ga", "Ga", "Ga", "N", "N", "N", "N", "N", "N", "N", "Ga", "Ga", "Ga", "Ga", "Ga", "Ga", "Ga", "N", "N", "N", "N", "N", "N", "N", "Ga", "Ga", "Ga", "Ga", "Ga", "Ga", "Ga", "N", "N", "N", "N", "N", "N", "N", "Ga", "Ga", "Ga", "Ga", "Ga", "Ga", "Ga", "N", "N", "N", "N", "N", "N", "N", "Ga", "Ga", "Ga", "Ga", "Ga", "Ga", "Ga", "N", "N", "N", "N", "N", "N", "N", "Ga", "Ga", "Ga", "Ga", "Ga", "Ga", "Ga", "N", "N", "N", "N", "N", "N", "N", "Ga", "Ga", "Ga", "Ga", "Ga", "Ga", "Ga", "Co", "Co", "Co", "Co", "B", "Co", "B", "B", "B", "B", "Co", "B", "Co", "Co", "B", "B", "Co", "Co", "Co", "Co", "Co", "Co", "Co", "Co", "Co", "Co", "Co", "Co", "B", "B", "B", "B", "B", "B", "B", "B", "Co", "Co", "Co", "Co", "Co", "Co", "Co", "Co", "Co", "Co", "Co", "Co", "Co", "Co", "Co", "Co", "B", "B", "B", "B", "B", "B", "B", "B", "Co", "Co", "Co", "Co", "Co", "Co", "Co", "Co", "Co", "Co", "Co", "Co", "Co", "Co", "Co", "Co", "B", "B", "B", "B", "B", "B", "B", "B"], "cartesian_positions_angstrom": [[-2.378, 1.4, -15.172], [-5.571, -1.352, -15.169], [-3.208, 5.573, -15.062], [-6.319, 2.825, -14.963], [-0.84, -0.426, -14.047], [-3.207, -0.76, -13.989], [-3.957, 3.277, -13.92], [-1.384, 3.412, -14.013], [-7.332, 0.286, -13.923], [-3.887, -2.972, -13.985], [-6.149, -3.84, -13.391], [-4.808, 0.967, -13.412], [-2.618, 4.657, -13.369], [-5.791, 3.674, -13.084], [-2.248, 1.284, -12.921], [-5.611, -1.405, -12.92], [-6.869, 2.168, -12.618], [-3.323, 6.201, -12.596], [-0.551, 0.319, -12.149], [-1.073, 2.775, -12.203], [-4.859, 2.53, -12.164], [-3.595, -0.013, -12.173], [-4.799, -3.043, -12.161], [-6.252, 0.322, -12.125], [-0.129, 0.054, -10.713], [-1.48, 2.809, -10.754], [-3.195, 5.578, -10.69], [-4.695, 2.743, -10.677], [-3.288, -0.033, -10.701], [-4.735, -2.852, -10.684], [-6.364, 0.006, -10.66], [-1.631, 4.664, -10.12], [-4.688, 4.589, -10.073], [-3.121, 1.835, -10.087], [-6.37, 1.879, -10.081], [-1.661, -0.94, -10.018], [-4.821, -0.981, -10.013], [-6.345, -3.675, -9.976], [-1.596, 4.606, -8.136], [-3.16, 1.839, -8.132], [-6.39, 1.858, -8.13], [-4.775, 4.595, -8.107], [-1.607, -0.907, -8.08], [-4.788, -0.936, -8.083], [-6.368, -3.678, -8.061], [-4.773, 2.758, -7.477], [-3.185, 5.519, -7.463], [-6.391, 0.004, -7.473], [-1.591, 2.781, -7.451], [-3.195, 0.008, -7.446], [-4.761, -2.773, -7.43], [-0.007, -0.001, -7.438], [-4.776, -2.764, -5.495], [-6.378, 0.003, -5.522], [-3.192, 0.004, -5.506], [-4.779, 2.757, -5.525], [0.0, -0.001, -5.5], [-1.594, 2.766, -5.508], [-3.186, 5.522, -5.514], [-6.377, -3.68, -4.86], [-1.593, 4.607, -4.862], [-4.786, -0.918, -4.862], [-6.373, 1.84, -4.864], [-1.597, -0.922, -4.862], [-3.188, 1.844, -4.861], [-4.776, 4.597, -4.862], [-6.377, -3.682, -2.917], [-1.594, 4.602, -2.917], [-4.783, -0.92, -2.917], [-6.377, 1.841, -2.917], [-1.594, -0.92, -2.917], [-3.188, 1.841, -2.917], [-4.783, 4.602, -2.917], [-4.783, -2.761, -2.277], [-6.377, 0.0, -2.277], [-3.188, 0.0, -2.277], [-4.783, 2.761, -2.277], [0.0, 0.0, -2.277], [-1.594, 2.761, -2.277], [-3.188, 5.522, -2.277], [-4.783, -2.761, -0.32], [-6.377, 0.0, -0.32], [-3.188, 0.0, -0.32], [-4.783, 2.761, -0.32], [0.0, 0.0, -0.32], [-1.594, 2.761, -0.32], [-3.188, 5.522, -0.32], [-6.377, -3.682, 0.32], [-1.594, 4.602, 0.32], [-4.783, -0.92, 0.32], [-6.377, 1.841, 0.32], [-1.594, -0.92, 0.32], [-3.188, 1.841, 0.32], [-4.783, 4.602, 0.32], [-6.377, -3.682, 2.277], [-1.594, 4.602, 2.277], [-4.783, -0.92, 2.277], [-6.377, 1.841, 2.277], [-1.594, -0.92, 2.277], [-3.188, 1.841, 2.277], [-4.783, 4.602, 2.277], [-4.783, -2.761, 2.917], [-6.377, 0.0, 2.917], [-3.188, 0.0, 2.917], [-4.783, 2.761, 2.917], [0.0, 0.0, 2.917], [-1.594, 2.761, 2.917], [-3.188, 5.522, 2.917], [-4.774, -2.768, 4.862], [-6.378, -0.004, 4.863], [-3.188, 0.004, 4.862], [-4.777, 2.765, 4.859], [0.003, -0.002, 4.864], [-1.596, 2.766, 4.862], [-3.192, 5.518, 4.859], [-6.377, -3.675, 5.501], [-1.601, 4.607, 5.517], [-4.78, -0.927, 5.503], [-6.363, 1.84, 5.502], [-1.595, -0.93, 5.5], [-3.189, 1.847, 5.514], [-4.776, 4.597, 5.529], [-6.381, -3.666, 7.438], [-1.592, -0.936, 7.438], [-3.192, 1.848, 7.461], [-4.775, -0.934, 7.441], [-6.353, 1.839, 7.443], [-4.775, 4.59, 7.487], [-1.603, 4.616, 7.466], [-6.369, -5.521, 8.036], [-3.179, -0.002, 8.07], [-4.781, -2.77, 8.11], [-1.599, 2.772, 8.105], [-6.364, -0.006, 8.081], [-4.778, 2.753, 8.15], [-3.194, 5.529, 8.152], [-6.342, -5.506, 9.939], [-3.153, -0.005, 9.994], [-4.778, -2.771, 10.048], [-1.613, 2.788, 10.046], [-6.341, -0.004, 10.016], [-4.775, 2.754, 10.146], [-3.182, 5.533, 10.139], [-6.391, -3.677, 10.701], [-4.715, -0.918, 10.713], [-1.526, -0.822, 10.731], [-3.143, 1.787, 10.756], [-1.54, 4.612, 10.751], [-6.444, 1.814, 10.72], [-4.824, 4.608, 10.833], [-4.926, 2.35, 12.617], [-3.593, 5.978, 12.643], [-6.118, -0.931, 12.73], [-0.945, 0.897, 12.747], [-4.318, -1.925, 13.01], [-3.739, 0.028, 13.07], [-6.878, 3.374, 13.031], [-1.83, 4.96, 13.029], [-2.884, 1.94, 13.035], [-5.819, -3.122, 13.071], [-7.544, 1.447, 13.056], [-3.375, 3.844, 13.152], [-5.388, 4.556, 13.483], [-1.397, 3.109, 13.654], [-1.479, -0.73, 13.735], [-5.526, 0.727, 13.648], [-5.398, -1.971, 14.847], [-3.025, -1.535, 14.794], [-6.108, 2.283, 14.808], [-3.772, 2.686, 14.819], [-2.974, 4.973, 14.831], [-7.0, -0.113, 14.852], [-2.18, 0.846, 14.832], [-6.192, -4.241, 14.866], [-2.208, 7.27, 15.728], [-5.371, 4.506, 15.97], [-1.393, 3.131, 15.972], [-4.598, 0.364, 15.694], [-3.791, 5.884, 16.509], [-6.973, 3.097, 16.529], [-3.004, 1.751, 16.525], [-6.16, -1.012, 16.525], [-2.616, -0.335, 16.475], [-5.771, -3.093, 16.538], [-3.381, 3.828, 16.525], [-6.593, 1.115, 16.488], [-4.199, -1.672, 17.052], [-1.001, 1.027, 17.066], [-4.959, 2.406, 17.04], [-1.796, 5.234, 17.068], [-4.184, 4.73, 18.229], [-7.435, 1.967, 18.212], [-3.395, 0.597, 18.211], [-6.57, -2.158, 18.243], [-1.796, -1.248, 18.194], [-4.972, -4.021, 18.224], [-2.542, 2.907, 18.229], [-5.77, 0.164, 18.199], [-1.777, 5.207, 19.382], [-4.972, 2.434, 19.385], [-1.015, 1.042, 19.372], [-4.195, -1.702, 19.383], [-3.381, 3.825, 19.952], [-6.578, 1.097, 19.936], [-2.589, -0.372, 19.926], [-5.77, -3.112, 19.94], [-3.776, 5.869, 19.944], [-6.974, 3.11, 19.935], [-3.006, 1.79, 19.928], [-6.173, -0.99, 19.938], [-5.376, 4.502, 20.466], [-2.202, 7.26, 20.504], [-4.581, 0.376, 20.5], [-1.39, 3.134, 20.516], [-3.789, 2.679, 21.676], [-6.966, -0.078, 21.679], [-3.028, -1.519, 21.633], [-6.24, -4.243, 21.621], [-2.919, 4.983, 21.672], [-6.138, 2.228, 21.659], [-2.212, 0.808, 21.617], [-5.408, -1.936, 21.655], [-1.408, 3.158, 22.849], [-4.565, 0.357, 22.806], [-2.16, 7.255, 22.845], [-5.384, 4.538, 22.79], [-2.98, 1.699, 23.328], [-6.222, -1.047, 23.457], [-3.704, 5.931, 23.377], [-6.975, 3.23, 23.285], [-3.379, 3.833, 23.372], [-6.54, 1.044, 23.377], [-2.497, -0.449, 23.305], [-5.875, -3.031, 23.376]]}}, {"contact_face": "(211)", "contact_strains_percent": [4.8, -4.5], "area_angstrom2": 52.8, "formula": "B30Co55Ga54N54", "electron_barrier_eV": 0.81, "hole_barrier_eV": 2.34, "interface_energy_J_per_m2": 2.66, "rough_electron_barrier_at_the_opposite_face_eV": 1.35, "k_mesh": [4, 4, 1], "largest_force_eV_per_angstrom": 0.113, "relaxation_settled": true, "thickest_mixed_layer_angstrom": 0.0, "contact_atoms": 85, "contact_atoms_over_3.6_angstrom_from_the_semiconductors": 60, "structure_from_the_learned_potential": {"lattice_angstrom": [[-3.188, -5.523, 0.0], [6.377, -5.523, 0.0], [3.868, -0.889, 37.421]], "species": ["B", "B", "Co", "Co", "Co", "Co", "Co", "Co", "Co", "B", "B", "Co", "B", "Co", "Co", "B", "Co", "B", "Co", "Co", "Co", "Co", "B", "B", "N", "N", "N", "N", "N", "N", "Ga", "Ga", "Ga", "Ga", "Ga", "Ga", "N", "N", "N", "N", "N", "N", "Ga", "Ga", "Ga", "Ga", "Ga", "Ga", "N", "N", "N", "N", "N", "N", "Ga", "Ga", "Ga", "Ga", "Ga", "Ga", "N", "N", "N", "N", "N", "N", "Ga", "Ga", "Ga", "Ga", "Ga", "Ga", "N", "N", "N", "N", "N", "N", "Ga", "Ga", "Ga", "Ga", "Ga", "Ga", "N", "N", "N", "N", "N", "N", "Ga", "Ga", "Ga", "Ga", "Ga", "Ga", "N", "N", "N", "N", "N", "N", "Ga", "Ga", "Ga", "Ga", "Ga", "Ga", "N", "N", "N", "Ga", "N", "N", "Ga", "Ga", "Ga", "Ga", "N", "Ga", "N", "N", "N", "Ga", "N", "N", "Ga", "Ga", "Ga", "N", "Ga", "Ga", "B", "Co", "Co", "Co", "Co", "B", "Co", "Co", "B", "Co", "Co", "B", "B", "B", "B", "Co", "Co", "Co", "Co", "Co", "Co", "Co", "Co", "B", "B", "B", "B", "Co", "Co", "Co", "Co", "Co", "Co", "Co", "Co", "B", "B", "B", "B", "Co", "Co", "Co", "Co", "Co", "Co", "Co", "Co", "B", "B", "B", "B", "Co", "Co", "Co", "Co", "Co", "Co", "Co", "Co", "B", "B"], "cartesian_positions_angstrom": [[0.311, -0.739, -15.415], [3.486, -3.498, -15.334], [3.734, -8.202, -15.17], [0.542, -5.46, -15.027], [5.158, -4.746, -14.891], [-0.08, -2.725, -14.795], [2.152, -1.834, -14.669], [2.951, -5.535, -14.656], [-1.7, -4.766, -14.717], [1.614, -3.917, -14.269], [4.862, -6.72, -14.29], [1.531, -7.53, -14.43], [-0.081, -4.179, -13.383], [3.402, -3.557, -13.324], [0.259, -0.772, -13.357], [3.298, -7.24, -13.398], [2.881, -9.243, -13.124], [-1.782, -4.635, -12.768], [-0.398, -5.956, -12.675], [1.217, -2.795, -12.636], [-1.375, -2.644, -12.634], [4.234, -5.579, -12.601], [1.615, -8.517, -11.996], [2.974, -10.752, -11.833], [3.289, -5.532, -10.787], [-0.027, -5.605, -10.79], [1.554, -2.808, -10.755], [1.586, -8.246, -10.616], [-1.567, -2.726, -10.681], [3.188, -10.991, -10.444], [1.634, -6.355, -10.154], [3.137, -3.727, -10.101], [-0.028, -3.748, -10.13], [-1.565, -6.512, -10.052], [3.257, -9.103, -9.948], [4.76, -6.465, -9.966], [1.608, -6.42, -8.164], [3.185, -3.682, -8.135], [-0.006, -3.7, -8.136], [-1.589, -6.463, -8.099], [3.196, -9.176, -8.035], [4.783, -6.446, -8.037], [1.584, -2.781, -7.473], [0.008, -5.53, -7.48], [1.578, -8.256, -7.475], [-3.176, -5.519, -7.45], [3.183, -5.513, -7.453], [-1.566, -2.764, -7.421], [1.588, -8.276, -5.521], [0.003, -5.527, -5.523], [-1.584, -2.763, -5.485], [3.186, -5.518, -5.507], [1.592, -2.767, -5.519], [0.006, 0.003, -5.502], [3.188, -3.677, -4.868], [-1.59, -6.446, -4.872], [3.186, -9.2, -4.87], [1.593, -6.44, -4.866], [0.006, -3.69, -4.863], [4.786, -6.438, -4.866], [3.188, -3.682, -2.917], [-1.594, -6.443, -2.917], [3.188, -9.204, -2.917], [1.594, -6.443, -2.917], [0.0, -3.682, -2.917], [4.783, -6.443, -2.917], [1.594, -8.284, -2.277], [0.0, -5.522, -2.277], [-1.594, -2.761, -2.277], [3.188, -5.522, -2.277], [1.594, -2.761, -2.277], [0.0, 0.0, -2.277], [1.594, -8.284, -0.32], [0.0, -5.522, -0.32], [-1.594, -2.761, -0.32], [3.188, -5.522, -0.32], [1.594, -2.761, -0.32], [0.0, 0.0, -0.32], [3.188, -3.682, 0.32], [-1.594, -6.443, 0.32], [3.188, -9.204, 0.32], [1.594, -6.443, 0.32], [0.0, -3.682, 0.32], [4.783, -6.443, 0.32], [3.188, -3.682, 2.277], [-1.594, -6.443, 2.277], [3.188, -9.204, 2.277], [1.594, -6.443, 2.277], [0.0, -3.682, 2.277], [4.783, -6.443, 2.277], [1.594, -8.284, 2.917], [0.0, -5.522, 2.917], [-1.594, -2.761, 2.917], [3.188, -5.522, 2.917], [1.594, -2.761, 2.917], [0.0, 0.0, 2.917], [1.59, -8.286, 4.885], [0.003, -5.52, 4.875], [-1.593, -2.755, 4.879], [3.191, -5.526, 4.878], [1.595, -2.768, 4.873], [-0.007, -0.0, 4.881], [3.184, -3.69, 5.506], [-1.594, -6.447, 5.482], [3.193, -9.2, 5.499], [1.598, -6.44, 5.501], [-0.002, -3.678, 5.503], [4.777, -6.441, 5.519], [-1.594, -6.453, 7.425], [1.602, -6.44, 7.468], [3.176, -3.704, 7.478], [-3.163, -5.518, 8.058], [-0.007, -3.676, 7.464], [3.197, -9.195, 7.464], [3.17, -5.524, 8.123], [-0.012, -5.53, 8.059], [1.584, -8.29, 8.06], [-1.588, -2.766, 8.105], [4.77, -6.437, 7.513], [1.59, -2.752, 8.093], [1.575, -8.296, 9.985], [-0.024, -5.546, 9.98], [1.576, -2.742, 10.029], [4.942, -6.419, 10.664], [-1.564, -2.767, 10.134], [3.226, -5.531, 10.239], [0.081, -3.769, 10.719], [1.4, -6.548, 10.763], [3.174, -3.548, 10.812], [3.247, -11.01, 9.997], [3.134, -9.18, 10.698], [-1.601, -6.418, 10.818], [3.02, -5.602, 11.833], [-1.568, -2.667, 12.293], [2.779, -10.199, 12.846], [-0.623, -7.636, 12.79], [1.414, -4.791, 12.797], [0.228, -3.282, 12.999], [2.33, -7.326, 12.955], [-1.067, -5.063, 13.033], [4.26, -6.286, 12.97], [3.663, -4.234, 13.223], [0.327, -1.31, 13.36], [3.73, -8.83, 13.752], [0.546, -6.294, 13.578], [2.087, -9.231, 14.471], [-1.118, -6.585, 14.479], [-0.902, -2.943, 14.654], [2.394, -5.668, 14.752], [1.632, -3.156, 14.719], [4.882, -5.846, 14.793], [0.728, -7.753, 14.92], [-2.452, -4.978, 14.989], [3.273, -7.729, 15.334], [0.114, -5.058, 15.229], [3.563, -4.183, 15.386], [0.308, -1.45, 15.426], [5.002, -7.361, 16.387], [1.774, -4.592, 16.373], [-1.154, -6.586, 16.544], [2.049, -9.335, 16.567], [0.428, -3.012, 16.82], [3.623, -5.749, 16.846], [-1.742, -3.89, 16.866], [1.457, -6.668, 16.838], [-0.185, -0.339, 17.155], [3.003, -3.106, 17.12], [0.047, -5.05, 17.318], [3.24, -7.813, 17.38], [-1.661, -5.469, 18.282], [1.519, -8.232, 18.286], [1.766, -4.641, 18.451], [4.96, -7.401, 18.488], [0.126, -6.609, 18.755], [3.324, -9.37, 18.802], [1.152, -1.988, 18.76], [4.374, -4.772, 18.766], [-0.467, -3.944, 19.064], [2.729, -6.7, 19.068], [2.979, -3.129, 19.214], [-0.234, -0.372, 19.27], [1.234, -3.534, 20.178], [4.433, -6.317, 20.248], [1.503, -8.282, 20.369], [-1.721, -5.496, 20.374], [3.046, -4.673, 20.677], [-0.147, -1.914, 20.743], [0.863, -5.559, 20.635], [4.068, -8.365, 20.717], [2.462, -2.047, 20.95], [5.624, -4.807, 21.038], [2.732, -6.779, 21.123], [-0.52, -3.956, 21.172]]}, "structure_relaxed_in_r2scan": {"lattice_angstrom": [[-3.188, -5.523, 0.0], [6.377, -5.523, 0.0], [4.038, -1.05, 37.747]], "species": ["B", "B", "Co", "Co", "Co", "Co", "Co", "Co", "Co", "B", "B", "Co", "B", "Co", "Co", "B", "Co", "B", "Co", "Co", "Co", "Co", "B", "B", "N", "N", "N", "N", "N", "N", "Ga", "Ga", "Ga", "Ga", "Ga", "Ga", "N", "N", "N", "N", "N", "N", "Ga", "Ga", "Ga", "Ga", "Ga", "Ga", "N", "N", "N", "N", "N", "N", "Ga", "Ga", "Ga", "Ga", "Ga", "Ga", "N", "N", "N", "N", "N", "N", "Ga", "Ga", "Ga", "Ga", "Ga", "Ga", "N", "N", "N", "N", "N", "N", "Ga", "Ga", "Ga", "Ga", "Ga", "Ga", "N", "N", "N", "N", "N", "N", "Ga", "Ga", "Ga", "Ga", "Ga", "Ga", "N", "N", "N", "N", "N", "N", "Ga", "Ga", "Ga", "Ga", "Ga", "Ga", "N", "N", "N", "Ga", "N", "N", "Ga", "Ga", "Ga", "Ga", "N", "Ga", "N", "N", "N", "Ga", "N", "N", "Ga", "Ga", "Ga", "N", "Ga", "Ga", "B", "Co", "Co", "Co", "Co", "B", "Co", "Co", "B", "Co", "Co", "B", "B", "B", "B", "Co", "Co", "Co", "Co", "Co", "Co", "Co", "Co", "B", "B", "B", "B", "Co", "Co", "Co", "Co", "Co", "Co", "Co", "Co", "B", "B", "B", "B", "Co", "Co", "Co", "Co", "Co", "Co", "Co", "Co", "B", "B", "B", "B", "Co", "Co", "Co", "Co", "Co", "Co", "Co", "Co", "B", "B"], "cartesian_positions_angstrom": [[0.221, -0.706, -15.531], [3.373, -3.495, -15.474], [3.641, -8.188, -15.301], [0.47, -5.444, -15.157], [5.114, -4.692, -15.016], [-0.168, -2.712, -14.922], [2.044, -1.846, -14.824], [2.93, -5.568, -14.765], [-1.766, -4.708, -14.806], [1.531, -3.914, -14.337], [4.787, -6.717, -14.33], [1.437, -7.511, -14.509], [-0.164, -4.173, -13.51], [3.365, -3.514, -13.417], [0.202, -0.735, -13.472], [3.263, -7.308, -13.492], [2.762, -9.263, -13.158], [-1.829, -4.663, -12.851], [-0.372, -6.09, -12.764], [1.234, -2.775, -12.617], [-1.462, -2.691, -12.732], [4.177, -5.589, -12.607], [1.52, -8.52, -11.992], [3.103, -10.814, -11.864], [3.274, -5.527, -10.741], [-0.018, -5.606, -10.772], [1.551, -2.795, -10.704], [1.575, -8.263, -10.609], [-1.568, -2.724, -10.714], [3.205, -10.988, -10.462], [1.626, -6.362, -10.146], [3.123, -3.728, -10.07], [-0.039, -3.752, -10.137], [-1.548, -6.505, -10.031], [3.255, -9.101, -9.966], [4.771, -6.471, -9.98], [1.606, -6.43, -8.147], [3.183, -3.684, -8.104], [-0.013, -3.702, -8.129], [-1.592, -6.458, -8.078], [3.194, -9.177, -8.04], [4.788, -6.447, -8.04], [1.578, -2.781, -7.474], [0.009, -5.531, -7.479], [1.578, -8.261, -7.474], [-3.178, -5.516, -7.454], [3.183, -5.521, -7.458], [-1.57, -2.766, -7.429], [1.59, -8.279, -5.512], [0.004, -5.527, -5.514], [-1.586, -2.764, -5.483], [3.188, -5.523, -5.502], [1.591, -2.768, -5.511], [0.004, 0.003, -5.498], [3.187, -3.681, -4.876], [-1.591, -6.447, -4.878], [3.186, -9.201, -4.874], [1.594, -6.443, -4.872], [0.005, -3.69, -4.869], [4.786, -6.44, -4.872], [3.188, -3.682, -2.917], [-1.594, -6.443, -2.917], [3.188, -9.204, -2.917], [1.594, -6.443, -2.917], [0.0, -3.682, -2.917], [4.783, -6.443, -2.917], [1.594, -8.284, -2.277], [0.0, -5.522, -2.277], [-1.594, -2.761, -2.277], [3.188, -5.522, -2.277], [1.594, -2.761, -2.277], [0.0, 0.0, -2.277], [1.594, -8.284, -0.32], [0.0, -5.522, -0.32], [-1.594, -2.761, -0.32], [3.188, -5.522, -0.32], [1.594, -2.761, -0.32], [0.0, 0.0, -0.32], [3.188, -3.682, 0.32], [-1.594, -6.443, 0.32], [3.188, -9.204, 0.32], [1.594, -6.443, 0.32], [0.0, -3.682, 0.32], [4.783, -6.443, 0.32], [3.188, -3.682, 2.277], [-1.594, -6.443, 2.277], [3.188, -9.204, 2.277], [1.594, -6.443, 2.277], [0.0, -3.682, 2.277], [4.783, -6.443, 2.277], [1.594, -8.284, 2.917], [0.0, -5.522, 2.917], [-1.594, -2.761, 2.917], [3.188, -5.522, 2.917], [1.594, -2.761, 2.917], [0.0, 0.0, 2.917], [1.588, -8.282, 4.879], [0.005, -5.519, 4.87], [-1.592, -2.753, 4.873], [3.19, -5.523, 4.872], [1.598, -2.766, 4.867], [-0.004, 0.001, 4.874], [3.183, -3.689, 5.518], [-1.59, -6.446, 5.491], [3.191, -9.198, 5.5], [1.6, -6.437, 5.512], [0.003, -3.677, 5.509], [4.776, -6.437, 5.52], [-1.59, -6.446, 7.428], [1.603, -6.433, 7.473], [3.174, -3.698, 7.483], [-3.166, -5.511, 8.058], [0.001, -3.673, 7.46], [3.194, -9.188, 7.449], [3.174, -5.521, 8.153], [-0.011, -5.522, 8.088], [1.583, -8.284, 8.075], [-1.586, -2.76, 8.095], [4.768, -6.428, 7.493], [1.59, -2.742, 8.126], [1.569, -8.292, 9.995], [-0.015, -5.544, 10.008], [1.582, -2.726, 10.062], [4.954, -6.442, 10.655], [-1.552, -2.767, 10.055], [3.232, -5.53, 10.234], [0.069, -3.753, 10.764], [1.431, -6.538, 10.782], [3.178, -3.567, 10.84], [3.245, -10.999, 9.983], [3.158, -9.167, 10.686], [-1.618, -6.373, 10.858], [3.068, -5.609, 11.878], [-1.652, -2.666, 12.317], [2.77, -10.136, 12.86], [-0.773, -7.71, 12.829], [1.402, -4.784, 12.829], [0.217, -3.263, 13.016], [2.331, -7.25, 13.032], [-1.083, -4.991, 13.075], [4.384, -6.238, 12.951], [3.687, -4.241, 13.27], [0.268, -1.272, 13.356], [3.69, -8.76, 13.821], [0.48, -6.288, 13.596], [2.068, -9.188, 14.538], [-1.148, -6.57, 14.538], [-0.916, -2.925, 14.727], [2.32, -5.679, 14.817], [1.645, -3.183, 14.854], [4.876, -5.825, 14.904], [0.686, -7.722, 14.944], [-2.49, -4.929, 15.047], [3.238, -7.718, 15.43], [0.058, -5.023, 15.306], [3.572, -4.182, 15.45], [0.306, -1.432, 15.491], [4.975, -7.371, 16.484], [1.739, -4.628, 16.515], [-1.148, -6.625, 16.642], [2.044, -9.379, 16.674], [0.409, -3.026, 16.921], [3.597, -5.756, 16.964], [-1.736, -3.916, 16.987], [1.442, -6.698, 16.963], [-0.189, -0.356, 17.265], [2.997, -3.118, 17.24], [0.05, -5.079, 17.44], [3.245, -7.831, 17.493], [-1.652, -5.537, 18.416], [1.533, -8.286, 18.421], [1.792, -4.717, 18.597], [4.983, -7.486, 18.625], [0.14, -6.665, 18.894], [3.339, -9.431, 18.931], [1.189, -2.055, 18.918], [4.405, -4.831, 18.918], [-0.458, -4.0, 19.21], [2.743, -6.749, 19.21], [3.007, -3.188, 19.368], [-0.186, -0.463, 19.416], [1.267, -3.624, 20.348], [4.48, -6.421, 20.405], [1.564, -8.386, 20.546], [-1.662, -5.606, 20.554], [3.092, -4.772, 20.834], [-0.116, -2.03, 20.901], [0.947, -5.696, 20.804], [4.134, -8.478, 20.909], [2.502, -2.125, 21.139], [5.669, -4.888, 21.205], [2.794, -6.872, 21.314], [-0.437, -4.085, 21.356]]}}], "notes_on_the_results": {"notes": ["the search could add or remove atoms at the chemical potentials given, as if from a reservoir, and the interface energy includes what that gained; had the two crystals been their only source, with pure elements left over, the same cells would give 2.64 J/m², or less if those elements reacted in turn"]}, "run_times": ["structure search with the learned potential PET-MAD, 3 runs (193 to 234 atoms): 683 to 1,357 s each on 16 vCPUs (AMD EPYC, Intel Xeon).", "r²SCAN relaxation in our DFT code (234 atoms): 2,321 s on 16 vCPUs (Intel Xeon).", "r²SCAN single point in our DFT code, 2 runs (193 to 234 atoms): 7,552 to 10,722 s each on 60 vCPUs (Intel Xeon).", "r²SCAN relaxation in our DFT code (193 atoms): 3,629 s on 16 vCPUs (AMD EPYC)."]}